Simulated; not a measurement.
{"formula": "Mg2Sn2As3P", "space_group": "C2", "property": "large polarons", "method": {"name": "r²SCAN+rVV10, by Fröhlich's model and Feynman's solution of it, from the band masses, the Born charges and the vibrations at Γ, with the response to a field in r²SCAN", "program": "dft", "known_error": "In our tests on six simple semiconductors and halides, the electrons' coupling lay within 20% of the value that follows from measurements in five (listed by Devreese, arXiv:cond-mat/0004497) and was half of it in CuCl (whose measured phonon we took from memory), and holes, edges of d or f bands and compounds of Pb, Bi or Po weren't tested."}, "notes": ["Spin–orbit coupling is left out. Where an edge is made of the levels of Sn or As, other than s levels, it can change that carrier's mass severalfold, and the other values change with the mass.", "Masses are in electron masses, at the polar phonons' energy from each band edge, and α is the Fröhlich coupling. The model leaves out short-range forces, which can trap a carrier whatever its α.", "The remaining notes are on the crystal's structure and ground state.", "The gap in r²SCAN+rVV10 is typically 20 to 30% too narrow, by our tests."], "caution": "Some of these results are doubtful; see the notes after them.", "structure": {"cell": {"a": 13.186, "b": 6.044, "c": 6.004, "beta": 116.86}, "sites": [["Mg", "4c", 0.121, 0, 0.8629], ["Sn", "4c", 0.1242, 0.5105, 0.3777], ["As", "2a", 0, 0.2578, 0], ["As", "4c", 0.2502, 0.2579, 0.7533], ["P", "2b", 0, 0.7493, 0.5]], "relaxed_in": "r²SCAN+rVV10", "starting_structure": "a calculated one from the Open Quantum Materials Database"}, "values": {"electron_frohlich_coupling": 0.149, "electron_polaron_binding_meV": 5.3, "electron_polaron_mass_m_e": 0.12, "hole_frohlich_coupling": 0.29, "hole_polaron_binding_meV": 10, "hole_polaron_mass_m_e": 0.41, "mean_longitudinal_polar_phonon_meV": 35}, "ground_state": {"method": "r²SCAN+rVV10", "program": "dft", "energy_above_hull_meV_per_atom": 2, "magnetic_order": "none"}, "notes_on_the_results": {"notes": ["ε∞ is 9.22 and ε₀ is 11.6, and 1/ε∞ − 1/ε₀, as a mean over directions, is 0.0224. The longitudinal polar modes that screen most lie between 26 and 44 meV.", "Electrons, at Γ: the conductivity mass is 0.11, and α uses ⟨√m⟩² = 0.11. Summed over the polar modes, α is 0.15, and with a mean phonon of 35 meV the length √(ħ/2mω) is 31.4 Å. The polaron is bound by 5.3 meV, and its mass is 0.12.", "Holes, at Γ: the conductivity mass is 0.39, and α uses ⟨√m⟩² = 0.41. Summed over the polar modes, α is 0.29, and with a mean phonon of 35 meV the length √(ħ/2mω) is 16.2 Å. The polaron is bound by 10.3 meV, and its mass is 0.41. With the band's anisotropy, the coupling adds to the polaron's mass, to first order, as α = 0.38 would in a round band. By direction and band, the masses run from about 0.098 to 1.8 or more, so one mass stands for them only roughly.", "Each band within 0.12 eV of an edge is calculated out to 0.4 Å⁻¹ from it, and interpolated smoothly between the calculated directions. The conductivity mass is from the carriers' mean squared speed in those bands, by Boltzmann's weights. Their kT is set to two fifths of the phonons' energy, so that a parabolic band's current would be carried at that energy.", "For the coupling and the range of masses, a band is taken as a parabola in each direction, which understates α and the polaron's mass where it flattens further out. Where it doesn't reach the phonons' energy, the parabola is fitted where it comes nearest to that, and is rough. In the coupling, a split-off band counts by its Boltzmann factor at 300 K, or is left out if it's over 0.04 eV away and flat in some direction. A polaron's mass is the conductivity mass times the factor that Feynman's whole solution gives for the ellipsoid that best fits its band.", "With so narrow a calculated gap, ε∞ and a light band's mass can be far off, and the polarons' values with them."]}, "run_times": {"this_property": ["r²SCAN+rVV10 finite-difference Γ-point phonons with their ground state (8 atoms, 120 k-points): 88 s on 16 vCPUs (AMD EPYC).", "r²SCAN DFPT permittivity and Born charges with their ground state (8 atoms, 120 k-points, 8×8×8 k-mesh for the density and further k-points of its own for the field's response): 5.4 min on 16 vCPUs (Intel Xeon).", "r²SCAN+rVV10 single point with band energies (8 atoms, 50 k-points, bands at 105 k-points): 9 s on 16 vCPUs (AMD EPYC).", "r²SCAN+rVV10 single point with band energies (8 atoms, 50 k-points, bands at 15 k-points): 10 s on 4 vCPUs (AMD EPYC).", "Together these used 1.9 vCPU-hours."]}}